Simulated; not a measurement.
{"formula": "Fr5AuPoO2", "space_group": "P4/mmm", "property": "refractive index and optical absorption", "method": {"name": "r²SCAN+rVV10 by independent particles, moved to HSE06's gap, without excitons, local fields, phonons or spin–orbit coupling", "program": "dft", "known_error": "In our tests on 54 crystals with direct gaps over 1.2 eV, it missed the refractive index measured below the gap by 3% on average, while Abbe numbers were about a quarter too high, and absorption near the edge was often only half the measured."}, "notes": ["The onsets share the error of HSE06's gap. We have no test against measurement on compounds of Po or At, and in our tests on 56 of Tl, Pb or Bi, HSE06 without spin–orbit coupling missed the measured gap by 0.5 eV on average, and was usually too wide.", "The remaining notes are on the crystal's structure and ground state.", "Nearly all the compounds of Fr and Po from which the hull is built are copies of like elements' compounds, so a missing competing phase is likelier than usual."], "caution": "Some of these results are doubtful; see the notes after them.", "values": {"refractive_index_at_long_wavelengths": 2.02, "electronic_permittivity": 4.07, "refractive_index_at_589_nm": 2.15, "refractive_index_at_589_nm_by_polarisation": {"across c": 2.11, "along c": 2.23}, "birefringence_at_long_wavelengths": 0.088, "birefringence_at_589_nm": 0.124, "abbe_number": null, "onset_of_direct_absorption_at_1_per_μm_eV": 2.54, "onset_above_band_gap_eV": 0.9, "onset_of_direct_absorption_at_10_per_μm_eV": 3.17, "direct_absorption_at_589_nm_per_μm": 0.035, "efficiency_of_an_ideal_solar_cell_0.5_μm_thick_by_direct_absorption_percent": 7.5}, "structure": {"cell": {"a": 6.083, "c": 9.88}, "sites": [["Fr", "1a", 0, 0, 0], ["Fr", "4i", 0, 0.5, 0.2759], ["Au", "1b", 0, 0, 0.5], ["Po", "1c", 0.5, 0.5, 0], ["O", "2g", 0, 0, 0.2971]], "relaxed_in": "r²SCAN+rVV10", "starting_structure": "a guess, made by putting other elements into another crystal's structure, with its cell estimated from like compounds, by learned potentials and a fit to DFT's volumes"}, "ground_state": {"method": "r²SCAN+rVV10", "program": "dft", "energy_above_hull_meV_per_atom": 0, "magnetic_order": "none"}, "notes_on_the_results": {"notes": ["Every transition is moved up by 0.89 eV, which makes the least direct gap 1.67 eV, as in HSE06. The band gap in HSE06 is 1.64 eV, and without phonons nothing is absorbed between the two.", "The transition across r²SCAN+rVV10's least direct gap, at Γ, is forbidden or nearly so: its Kane energy 2|p|²/m is under 0.01 eV. The first transition at that point whose mean Kane energy is 1 eV or more lies 2.20 eV higher.", "Direct absorption that is under 1 per μm, but can still matter in a thick piece, begins at the least direct gap of 1.67 eV.", "The polarisations' onsets lie close together: their spread, from where one reaches 1 per μm to where all do, is 0.07 eV.", "Up to 9 eV, the mean ε₂, smoothed by 0.1 eV, has peaks of 3.2 at 3.4 eV, 3.8 at 5.3 eV and 4.3 at 6.0 eV.", "Light of 589 nm lies above the direct gap, so the index there is the real part of a complex one, which we haven't tested and which can change fast with the wavelength. The mean index rises by 0.1743 from 656 to 486 nm, for an Abbe number of 6.6, which doesn't count, since the crystal absorbs at or near those wavelengths.", "Sunlight (AM1.5G) offers 24.5 mA/cm² above the band gap of 1.64 eV, of which a film 500 nm thick on a mirror, with no reflection at its front, absorbs 6.3. With only the radiative loss of a perfect absorber with that gap, a film's efficiency would be 7.5%. That is as uncertain as the absorption near the edge.", "The shift exceeds the gap that it corrects, so the strength of the absorption near the edge is uncertain. If p, d or f levels of Au and Po form a band edge, spin–orbit coupling mixes them, which can brighten a weak or forbidden transition, though not one that parity forbids.", "Spin–orbit coupling, which is left out, narrows the least direct gap by 0.18 eV, and may move the onsets by as much. The absorption at 589 nm could then be much stronger.", "The remaining notes are on the crystal's structure and ground state.", "In our tests on compounds of Rh, Ir, Pd, Pt or Au with oxygen or a halogen, so narrow a gap in r²SCAN+rVV10 was typically 45 to 65% narrower than HSE06's, which may itself be too wide."]}, "run_times": {"this_property": ["HSE06 single point (9 atoms, 32 k-points): 11 s on 16 vCPUs (AMD EPYC).", "r²SCAN+rVV10 single point with independent-particle optics, 2 runs (9 atoms, 96 k-points): 57 s (1 k-point for the optics, 17 empty bands) and 9.6 min (62 empty bands, k·p interpolation between the k-points) on 4 vCPUs (Intel Xeon).", "Together these used 45 vCPU-minutes."]}}